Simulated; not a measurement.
{"title": "Condensation, on AlN(10-10), with one NH₂ on each top Al and one H on each top N: first TaCl₅ binds at N–H and loses Cl as HCl; then NH₃ replaces the grafted group's Cl with NH₂, releasing HCl (four times); and in this step the grafted group loses NH₂ as NH₃ to another N–H", "sort": "condensation", "process": "Steps of this sort occur in a film's cross-linking during atomic layer deposition. These molecules and this surface are one of many combinations that were calculated for comparison, and need not be a working process.", "equation": "N–H* + N–Ta(NH₂)₄* → (N)₂Ta(NH₂)₃* + NH₃", "notation": "A star marks what is bound to the surface. The atoms before a grafted atom count the surface's hydrogens that its ligands have taken, and it may be bonded to more.", "surface": "AlN(10-10), with one NH₂ on each top Al and one H on each top N, carrying the product of N–H* + TaCl₅ → N–TaCl₄* + HCl, and then of N–TaCl₄* + NH₃ → N–TaCl₃(NH₂)* + HCl, and then of N–TaCl₃(NH₂)* + NH₃ → N–TaCl₂(NH₂)₂* + HCl, and then of N–TaCl₂(NH₂)₂* + NH₃ → N–TaCl(NH₂)₃* + HCl, and then of N–TaCl(NH₂)₃* + NH₃ → N–Ta(NH₂)₄* + HCl. Its Ta atom is bonded to one N of the face's own", "molecules": ["TaCl₅, tantalum pentachloride", "NH₃, ammonia"], "series": [{"series": "on several surfaces: first TaCl₅ binds at X–H and loses Cl as HCl; then NH₃ replaces the grafted group's Cl with NH₂, releasing HCl (four times); and in this step the grafted group loses NH₂ as NH₃ to another X–H", "what_changes": "the surface", "here": "AlN(10-10), with one NH₂ on each top Al and one H on each top N"}], "method": {"slab": "The slab was cut from the bulk crystal, with 4 bilayers and the same ending on its back. That and the lowest 2 bilayers are held. The best arrangements from annealing with the learned potential PET-MAD-S were at most 0.01 eV lower in DFT. The cell has r²SCAN+rVV10's own lattice constants. For this record DFT relaxed all but the 72 held atoms of the slab's 156 (Al₄₈TaN₆₄H₄₃), in a periodic cell of 10.56 by 9.95 Å at 118° (0.93 nm²) that is 30 Å high.", "dft": "Plane-wave PAW DFT in our DFT code, with a cutoff of 510 eV (around which the plane waves fade out), the Γ point alone, Gaussian smearing of 0.01 eV and a dipole correction. Each gas is one molecule in a box, at the same cutoff. Structures were converged on r²SCAN+rVV10's own forces, to 0.03 eV/Å unless a doubt says otherwise, by our optimiser, in which a learned potential only chooses the next point. Each energy is then a single point with a search for lower electronic states, magnetic ones included. The values in HSE06-D3(BJ), rev-vdW-DF2, RPBE and ωB97M-V are such single points on r²SCAN+rVV10's structures, and not those methods' own minima or saddles. RPBE has no dispersion term, so can put a state that dispersion binds, as it does a large adsorbed molecule, far too high.", "search": "Paths were searched with the potential PET-MAD (PET-MAD-S 1.6, learned from r²SCAN without spin), with D3(BJ) added. From 33 choices of reacting atoms it relaxed 224 poses with the bonds half made, tried to climb from 32 of them to saddles, and drove the bonds from 20 other starts, and found 33 paths, repeats included. The choices were of these sorts: at an NH₂ bonded to one Al, with that group's own hydrogen; at an NH bonded to three Al, with that group's own hydrogen; at an NH bonded to three Al, with the proton of a neighbour, an NH₂ bonded to one Al; at an NH bonded to three Al, with the proton of a neighbour, an NH bonded to three Al; at an NH₂ bonded to one Al, with the proton of a neighbour, an NH bonded to three Al. A second learned potential made 192 further searches for saddles. The path that is given began as the second potential's proposal. 10 of the lowest paths were then tried in DFT. The record gives one that runs downhill from the gas if there is one, and otherwise the lowest, preferring those without side reactions. Each saddle has a negative curvature in DFT, and was followed down on both sides. A lower path, or another reaction altogether, may exist.", "zero_point_terms": "They are harmonic, from the vibrations of 16 atoms at and around the reacting bonds, with all the others held. Each is for r²SCAN+rVV10's own states, and needn't suit a method whose value is between others.", "warnings": "The optimiser's points go through the program's interface for dynamics, which can warn of a trajectory's energy whenever the search jumps to an unrelated structure. A real change of electronic state at a given structure shows against its single point, and is then listed as a doubt."}, "known_errors": ["This sort of step hasn't been checked against measurements. Where 17 of our saddles' energies from the gas were set against experiments, mostly for small molecules on silicon and metals, r²SCAN+rVV10 was off by 0.38 eV on average (70% of their mean size), and too low in 16. On the same structures the error was 0.30 eV (55%) in rev-vdW-DF2, 0.28 eV (51%) in RPBE.", "In 97 random steps of this kind, searched with one potential, a second search with twice the tries found a path more than 0.1 eV lower, or one with no barrier, in 16, where barriers averaged 0.9 eV. Three slower ones hadn't ended, and neither search can find a mechanism that wasn't among its routes.", "On our structures, mostly of non-metals, VASP's single points repeated 133 of r²SCAN+rVV10's barriers to 0.008 eV on average (1% of their mean size), and 159 reaction energies to 0.012 eV (1%). A finer k-mesh moved such values by under 0.01 eV on average (under 1%), and by 0.17 eV at most.", "Energies are electronic ones, extrapolated to no smearing, with no zero-point, thermal or entropy terms and no spin–orbit coupling. They hold for this slab and coverage, and the slab's size wasn't varied for this case."], "doubts": ["Some of these results are doubtful; see the notes after them."], "reacting_bonds": {"site_and_mechanism": "at an NH₂ bonded to one Al, with the proton of a neighbour, an NH bonded to three Al", "bonds_to_form": ["H114–N154", "Ta144–N97"], "bonds_to_break": ["N91–H114"], "bonds_free_to_break_or_stay": ["Ta144–N154"]}, "outcome": "Two saddles were found on the path. The path's largest rise is from intermediate 1 to the products apart.", "values": [{"quantity": "barrier", "definition": "The energy of saddle 2 less that of intermediate 1. It's the path's largest rise from a minimum to a later saddle.", "eV": {"r²SCAN+rVV10": 0.54, "HSE06-D3(BJ)": 0.55, "rev-vdW-DF2": 0.52, "RPBE": 0.53, "ωB97M-V": 0.66}, "agreement": "The slab's 4 methods with dispersion span 0.14 eV, or 26% of r²SCAN+rVV10's value.", "zero_point_term_to_add_eV": {"r²SCAN+rVV10": -0.1}}, {"quantity": "reverse barrier, out of an earlier well", "definition": "The energy of saddle 1 less that of intermediate 1. It's the largest such rise on the way back from the path's end. In RPBE, another of the path's saddles or minima gives a larger value, which is the one given. Intermediate 1 comes before the step's own change is complete, and from the path's end back to it the largest rise is only 0.39 eV in r²SCAN+rVV10.", "eV": {"r²SCAN+rVV10": 0.52, "HSE06-D3(BJ)": 0.55, "rev-vdW-DF2": 0.48, "RPBE": 0.38, "ωB97M-V": 0.54}, "agreement": "The slab's 4 methods with dispersion span 0.07 eV, or 13% of r²SCAN+rVV10's value.", "zero_point_term_to_add_eV": {"r²SCAN+rVV10": -0.06}}, {"quantity": "largest rise", "definition": "Each method's own largest rise from one state to a later one, between the reactants and the products, among the states that it calculated. In r²SCAN+rVV10 it's from intermediate 1 to the products apart.", "eV": {"r²SCAN+rVV10": 1.2, "HSE06-D3(BJ)": 1.17, "rev-vdW-DF2": 1.05, "RPBE": 0.53, "ωB97M-V": 1.22}, "agreement": "The slab's 4 methods with dispersion span 0.17 eV, or 14% of r²SCAN+rVV10's value.", "zero_point_term_to_add_eV": {"r²SCAN+rVV10": -0.08}}, {"quantity": "reaction energy"}, {"quantity": "reaction energy to the lowest product found"}, {"quantity": "reaction energy before anything leaves"}, {"quantity": "desorption energy of what leaves", "definition": "The energy of the products apart less that of the path's end. It includes the surface's relaxation afterwards, and no barrier to it was searched for.", "eV": {"r²SCAN+rVV10": 1.05, "HSE06-D3(BJ)": 0.99, "rev-vdW-DF2": 0.9, "RPBE": 0.29, "ωB97M-V": 1.07}, "agreement": "The slab's 4 methods with dispersion agree on the sign, and span 0.17 eV, or 16% of r²SCAN+rVV10's value. RPBE, without dispersion, has the same sign as r²SCAN+rVV10.", "zero_point_term_to_add_eV": {"r²SCAN+rVV10": -0.14}}], "rate_constants": {"about": "log₁₀ of rates in s⁻¹ over one saddle at one site, by harmonic transition-state theory. Each takes its method's energies, and r²SCAN+rVV10's quantum vibrations of the atoms that the zero-point terms cover, with those under 50 cm⁻¹ raised to that. The spread is that of the methods with dispersion. It isn't the whole error, since tunnelling, other paths, anharmonic motion and the other atoms' entropy are left out. None is given where a barrier is too low for the theory, or from a molecule that the method binds by under 3kT. They haven't been checked against measurements, and aren't rates of growth or etching.", "tables": [{"of": "From intermediate 1 over saddle 2. The products lie above this saddle, so the whole step can be far slower.", "rates": [{"celsius": 100, "log10_per_second": {"r²SCAN+rVV10": 6.7, "HSE06-D3(BJ)": 6.6, "rev-vdW-DF2": 7.0, "RPBE": 6.9, "ωB97M-V": 5.2}, "spread_in_decades": 1.8}, {"celsius": 200, "log10_per_second": {"r²SCAN+rVV10": 8.0, "HSE06-D3(BJ)": 7.9, "rev-vdW-DF2": 8.3, "RPBE": 8.2, "ωB97M-V": 6.8}, "spread_in_decades": 1.5}, {"celsius": 300, "log10_per_second": {"r²SCAN+rVV10": 8.8, "HSE06-D3(BJ)": 8.7, "rev-vdW-DF2": 9.1, "RPBE": 9.0, "ωB97M-V": 7.8}, "spread_in_decades": 1.3}, {"celsius": 400, "log10_per_second": {"r²SCAN+rVV10": 9.4, "HSE06-D3(BJ)": 9.4, "rev-vdW-DF2": 9.6, "RPBE": 9.5, "ωB97M-V": 8.6}, "spread_in_decades": 1.0}]}]}, "notes": ["Where two minima follow each other on the path, the saddle between them wasn't located. They can differ in conformation or in bonding."], "states": {"about": "All of these are r²SCAN+rVV10's, unless a key names another method. An atom's number is its place in the cell, and a bonded neighbour is any atom within about 1.3 times the sum of the covalent radii, which at a saddle can be a mere contact. Energies count from the surface before the step, with any arriving gas far away. An imaginary wavenumber is from DFT's curvature along a direction that the optimiser's model gave, so its size is a lower limit. Stiff vibrations are the harmonic ones above 1300 cm⁻¹, of the atoms around the reacting bonds alone. A slab's gap and edges are those of the whole thin slab at its k-points, surface states and underside included, so they aren't the material's own. Where a molecule has no bound empty level, its LUMO is a state of its box. The dipole is the whole cell's, and is positive where its positive end is on top.", "in_order": [{"state": "the surface before the step", "is": "a minimum", "energy_eV": 0.0, "lengths_Å": {"H114–N154": 6.36, "Ta144–N97": 3.67, "N91–H114": 1.03, "Ta144–N154": 2.05}, "stiff_vibrations_per_cm": [1559, 1584, 3328, 3396, 3537, 3547, 3623], "bonded_neighbours_Å": {"N91": "H114 1.03, Al74 1.88, Al76 1.88, Al85 1.90", "N97": "H99 1.01, H98 1.02, Al85 1.83", "H114": "N91 1.03", "Ta144": "N103 1.82, N151 1.99, N145 2.03, N154 2.05, N148 2.32", "N154": "H155 1.01, H156 1.01, Ta144 2.05"}, "bader_charges_e": {"N91": -2.1, "N97": -1.55, "H114": 0.4, "Ta144": 2.66, "N154": -1.32}, "gap_eV": {"r²SCAN+rVV10": 3.68, "HSE06-D3(BJ)": 4.39}, "band_edges_from_the_vacuum_eV": {"r²SCAN+rVV10": {"highest_filled": -5.02, "lowest_empty": -1.34}, "HSE06-D3(BJ)": {"highest_filled": -5.62, "lowest_empty": -1.23}}, "dipole_e_Å": -0.08}, {"state": "the path's start", "is": "a minimum", "energy_eV": 0.33, "lengths_Å": {"H114–N154": 4.02, "Ta144–N97": 3.52, "N91–H114": 1.03, "Ta144–N154": 2.02}}, {"state": "saddle 1", "is": "a saddle", "energy_eV": 0.36, "lengths_Å": {"H114–N154": 3.78, "Ta144–N97": 3.1, "N91–H114": 1.03, "Ta144–N154": 2.04}, "angles_deg": {"N91–H114–N154": 128, "Ta144–N154–H114": 107, "N154–Ta144–N97": 70}, "imaginary_wavenumber_per_cm": 35, "stiff_vibrations_per_cm": [1554, 1591, 3354, 3455, 3523, 3547, 3617], "bonded_neighbours_Å": {"N91": "H114 1.03, Al76 1.87, Al74 1.88, Al85 1.90", "N97": "H98 1.01, H99 1.01, Al85 1.82", "H114": "N91 1.03", "Ta144": "N103 1.79, N151 1.99, N145 2.04, N154 2.04, N148 2.58", "N154": "H155 1.01, H156 1.01, Ta144 2.04"}, "bader_charges_e": {"N91": -2.09, "N97": -1.58, "H114": 0.39, "Ta144": 2.63, "N154": -1.31}, "gap_eV": {"r²SCAN+rVV10": 3.36, "HSE06-D3(BJ)": 3.78}, "dipole_e_Å": 0.65}, {"state": "intermediate 1", "is": "a minimum", "energy_eV": -0.16, "lengths_Å": {"H114–N154": 3.13, "Ta144–N97": 2.3, "N91–H114": 1.03, "Ta144–N154": 2.11}, "stiff_vibrations_per_cm": [1555, 1594, 3261, 3445, 3477, 3513, 3560], "bonded_neighbours_Å": {"N91": "H114 1.03, Al76 1.87, Al74 1.88, Al85 1.88", "N97": "H99 1.02, H98 1.02, Al85 1.89, Ta144 2.30", "H114": "N91 1.03", "Ta144": "N103 1.80, N151 2.01, N145 2.10, N154 2.11, N97 2.30, N148 2.60", "N154": "H156 1.01, H155 1.01, Ta144 2.11"}, "bader_charges_e": {"N91": -2.1, "N97": -1.49, "H114": 0.4, "Ta144": 2.68, "N154": -1.32}, "gap_eV": {"r²SCAN+rVV10": 3.65, "HSE06-D3(BJ)": 4.29}, "dipole_e_Å": 0.21}, {"state": "intermediate 2", "is": "a minimum", "energy_eV": 0.0, "lengths_Å": {"H114–N154": 2.59, "Ta144–N97": 2.28, "N91–H114": 1.03, "Ta144–N154": 2.1}}, {"state": "saddle 2", "is": "a saddle", "energy_eV": 0.39, "lengths_Å": {"H114–N154": 1.37, "Ta144–N97": 2.23, "N91–H114": 1.29, "Ta144–N154": 2.24}, "angles_deg": {"N91–H114–N154": 169, "Ta144–N154–H114": 117, "N154–Ta144–N97": 72}, "imaginary_wavenumber_per_cm": 1119, "stiff_vibrations_per_cm": [1460, 1510, 1573, 1588, 3319, 3415, 3504, 3530], "bonded_neighbours_Å": {"N91": "H114 1.29, Al76 1.86, Al74 1.86, Al85 1.86", "N97": "H98 1.01, H99 1.03, Al85 1.90, Ta144 2.23", "H114": "N91 1.29", "Ta144": "N103 1.79, N151 2.02, N145 2.06, N97 2.23, N154 2.24, N148 2.59", "N154": "H155 1.02, H156 1.02, Ta144 2.24"}, "bader_charges_e": {"N91": -2.29, "N97": -1.5, "H114": 0.49, "Ta144": 2.65, "N154": -1.24}, "gap_eV": {"r²SCAN+rVV10": 3.41, "HSE06-D3(BJ)": 4.0}, "dipole_e_Å": 0.54}, {"state": "the path's end", "is": "a minimum", "energy_eV": 0.0, "lengths_Å": {"H114–N154": 1.04, "Ta144–N97": 2.22, "N91–H114": 2.08, "Ta144–N154": 2.32}, "bonded_neighbours_Å": {"N91": "Al76 1.81, Al74 1.82, Al85 1.82", "N97": "H98 1.02, H99 1.02, Al85 1.93, Ta144 2.22", "H114": "N154 1.04", "Ta144": "N103 1.78, N151 2.02, N145 2.03, N97 2.22, N154 2.32, N148 2.58", "N154": "H155 1.02, H156 1.02, H114 1.04, Ta144 2.32"}, "bader_charges_e": {"N91": -2.42, "N97": -1.46, "H114": 0.45, "Ta144": 2.62, "N154": -1.18}, "gap_eV": {"r²SCAN+rVV10": 2.96, "HSE06-D3(BJ)": 3.48}, "dipole_e_Å": 0.81}, {"state": "the surface after the step", "is": "a minimum", "lengths_Å": {"Ta144–N97": 2.12}, "stiff_vibrations_per_cm": [1573, 3136, 3348], "bonded_neighbours_Å": {"N91": "Al76 1.80, Al74 1.80, Al85 1.81", "N97": "H99 1.03, H98 1.04, Al85 1.96, Ta144 2.12", "Ta144": "N103 1.78, N145 1.98, N151 2.00, N97 2.12, N148 2.61"}, "bader_charges_e": {"N91": -2.43, "N97": -1.54, "Ta144": 2.56}, "gap_eV": {"r²SCAN+rVV10": 2.92, "HSE06-D3(BJ)": 3.42}, "band_edges_from_the_vacuum_eV": {"r²SCAN+rVV10": {"highest_filled": -3.58, "lowest_empty": -0.66}, "HSE06-D3(BJ)": {"highest_filled": -4.19, "lowest_empty": -0.77}}, "dipole_e_Å": 0.87}, {"state": "the leaving gas", "is": "a molecule of NH₃", "lengths_Å": {"H114–N154": 1.01}, "stiff_vibrations_per_cm": [1669, 1670, 3474, 3592, 3593], "bonded_neighbours_Å": {"H114": "N154 1.01", "N154": "H114 1.01, H156 1.01, H155 1.01"}, "bader_charges_e": {"H114": 0.35, "N154": -1.05}, "homo_lumo_gap_eV": {"r²SCAN+rVV10": 6.23, "HSE06-D3(BJ)": 6.76}}]}, "structures": {"about": "Positions in Å of the reacting groups and the atoms that hold them, with the vacuum along +z. The slab is periodic in its plane, so two bonded atoms may be printed a cell apart. The minima and saddles are r²SCAN+rVV10's.", "the path's start": "Al74 0.00 0.02 16.58; Al76 2.74 1.48 16.59; Al85 2.53 -1.49 17.54; N91 1.66 0.20 17.43; N97 2.63 -2.14 19.22; H98 1.97 -2.85 19.51; H99 2.93 -1.63 20.04; N103 5.56 -0.56 19.32; H114 1.49 0.54 18.38; Ta144 5.46 -1.08 21.03; N145 5.45 -3.09 20.90; N148 5.13 -1.85 23.46; N151 7.15 -0.41 21.86; N154 3.76 -0.15 21.61; H155 3.28 -0.23 22.50; H156 3.24 0.48 21.02", "saddle 1": "Al74 -0.01 0.02 16.58; Al76 2.73 1.49 16.58; Al85 2.53 -1.48 17.54; N91 1.66 0.20 17.43; N97 2.66 -2.01 19.28; H98 2.18 -2.85 19.56; H99 2.58 -1.34 20.03; N103 5.52 -0.57 19.27; H114 1.49 0.55 18.38; Ta144 5.16 -1.18 20.92; N145 5.31 -3.21 20.77; N148 4.55 -2.07 23.26; N151 6.77 -0.57 21.91; N154 3.55 -0.06 21.48; H155 3.03 -0.09 22.34; H156 3.21 0.72 20.93", "saddle 2": "Al74 0.04 0.03 16.64; Al76 2.71 1.46 16.60; Al85 2.53 -1.46 17.46; N91 1.68 0.20 17.50; N97 2.65 -2.03 19.27; H98 2.85 -3.01 19.40; H99 1.67 -1.99 19.58; N103 5.31 -0.50 19.27; H114 1.98 0.41 18.74; Ta144 4.13 -0.95 20.53; N145 4.81 -2.85 20.96; N148 2.38 -1.70 22.29; N151 4.71 0.19 22.10; N154 2.50 0.49 20.01; H155 1.72 0.39 20.65; H156 2.83 1.45 20.13", "the path's end": "Al74 0.05 0.03 16.62; Al76 2.69 1.45 16.60; Al85 2.50 -1.38 17.44; N91 1.65 0.23 17.45; N97 2.56 -1.86 19.32; H98 2.36 -2.85 19.45; H99 1.70 -1.42 19.62; N103 5.35 -0.57 19.26; H114 2.33 0.65 19.36; Ta144 4.27 -1.14 20.54; N145 4.86 -3.07 20.72; N148 2.56 -1.98 22.29; N151 4.95 -0.18 22.19; N154 2.82 0.66 20.28; H155 2.10 0.80 20.98; H156 3.35 1.54 20.29"}, "notes_on_the_results": {"doubts": ["On the prepared surface one NH₂ had gained or lost an atom, which the equations don't show.", "This path's product lies 0.9 eV above the lowest that was found in r²SCAN+rVV10, so the rise to it is this path's alone, and the step's may be far lower."]}, "run_times": ["search for the lowest product with the learned potential PET-MAD and D3(BJ), 6 runs (150 to 158 atoms): 438 to 746 s each on 16 vCPUs (AMD EPYC, Intel Xeon).", "first guesses at the step's saddles with the learned potential PET-MAD and D3(BJ), 6 runs (150 to 158 atoms): 355 to 817 s each on 16 vCPUs (AMD EPYC, Intel Xeon).", "relaxations with a learned potential, and not DFT, 6 runs (148 to 156 atoms): 27 to 70 s each on one shared H100.", "checks of the proposed structures with the learned potential PET-MAD and D3(BJ), 7 runs (150 to 158 atoms): 33 to 159 s each on 8 vCPUs (Intel Xeon).", "r²SCAN+rVV10 relaxation in our DFT code, with the learned potential PET-MAD choosing the steps, 31 runs (144 to 156 atoms): 29 to 189 s each on 16 vCPUs (AMD EPYC, Intel Xeon).", "r²SCAN+rVV10 single point in our DFT code, with a search for lower electronic states, 37 runs (144 to 156 atoms): 32 to 168 s each on 16 vCPUs (AMD EPYC, AMD EPYC 9755, Intel Xeon, Intel Xeon 6975P-C).", "r²SCAN+rVV10 relaxation of a molecule in our DFT code, with the learned potential PET-MAD choosing the steps, 3 runs (4 to 6 atoms): 14 to 18 s each on 8 vCPUs (AMD EPYC).", "r²SCAN+rVV10 single point of a molecule in our DFT code, with a search for lower electronic states, 3 runs (4 to 6 atoms): 14 to 31 s each on 8 vCPUs (AMD EPYC, AMD EPYC 9755).", "search for the step's paths with the learned potential PET-MAD and D3(BJ) (156 atoms): 7,798 s on 16 vCPUs (AMD EPYC).", "searches for saddles and their ends with a learned potential, and not DFT, 3 runs (156 atoms): 14 to 373 s each on one shared H100.", "turning groups about their bonds, with no energies: 3 s on 4 vCPUs (AMD EPYC).", "r²SCAN+rVV10 search for saddles and their ends in our DFT code, with the learned potential PET-MAD choosing the steps (156 atoms): 4,452 s on 16 vCPUs (Intel Xeon).", "rev-vdW-DF2 single point in our DFT code, with a search for lower electronic states, 2 runs (152 to 156 atoms): 49 to 78 s each on 16 vCPUs (AMD EPYC 9755, Intel Xeon).", "RPBE single point in our DFT code, with a search for lower electronic states, 2 runs (152 to 156 atoms): 31 to 33 s each on 16 vCPUs (AMD EPYC 9755).", "HSE06-D3(BJ) single point in our DFT code, with a search for lower electronic states, 2 runs (152 to 156 atoms): 12 to 13 s each on one H100.", "ωB97M-V single point in our DFT code, with a search for lower electronic states, 2 runs (152 to 156 atoms): 21 to 29 s each on one H100.", "rev-vdW-DF2 single point of a molecule in our DFT code, with a search for lower electronic states (4 atoms): 15 s on 8 vCPUs (AMD EPYC 9755).", "RPBE single point of a molecule in our DFT code, with a search for lower electronic states (4 atoms): 10 s on 8 vCPUs (Intel Xeon).", "HSE06-D3(BJ) single point of a molecule in our DFT code, with a search for lower electronic states (4 atoms): 13 s on 8 vCPUs (AMD EPYC 9755).", "ωB97M-V single point of a molecule in our DFT code, with a search for lower electronic states (4 atoms): 50 s on 8 vCPUs (Intel Xeon).", "rev-vdW-DF2 single points on 5 structures in our DFT code, with a search for lower electronic states (156 atoms): 272 s on 16 vCPUs (AMD EPYC 9755).", "RPBE single points on 5 structures in our DFT code, with a search for lower electronic states (156 atoms): 142 s on 16 vCPUs (AMD EPYC 9755).", "HSE06-D3(BJ) single points on 5 structures in our DFT code, with a search for lower electronic states (156 atoms): 59 s on one H100.", "ωB97M-V single points on 5 structures in our DFT code, with a search for lower electronic states (156 atoms): 107 s on one H100.", "r²SCAN+rVV10 force constants by finite differences in our DFT code, 6 runs (152 to 156 atoms): 365 to 1,091 s each on 16 vCPUs (AMD EPYC, AMD EPYC 9755, Intel Xeon, Intel Xeon 6975P-C).", "r²SCAN+rVV10 force constants by finite differences in our DFT code (4 atoms): 70 s on 8 vCPUs (Intel Xeon)."]}